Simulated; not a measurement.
{"capacitor": "A film of polar (Pca2₁) ZrO₂ (001), 8 cation planes thick, at the polar bulk's lattice, between Al(111) electrodes", "model": "It's a periodic stack at 0 K, which starts as one domain with abrupt, coherent interfaces, though the search may move their outermost anions. One slab of the electrode joins the film's top to the next image's bottom, which shorts the capacitor. The cell's area is 26.7 Å², each plane has 2 of the film's cations, and the electrodes are strained onto it. Unless a change is named, the film starts stoichiometric, with each face ending in half of a plane of O, one for each outermost cation. Polarisation is counted from the cubic fluorite's, with every O kept between its two planes of cations.", "method": "Plane-wave PAW DFT in VASP 6.6.1 at 520 eV, with 6 irreducible k-points, Gaussian smearing of 0.15 eV and no spin. For each face the learned potential PET-MAD proposed structures, from a basin-hopping search of the registry and the outermost atoms' places, at one orientation of the electrode. Where it found several low ones, they were ranked by three DFT steps each, in a film of 6 cation planes whose middle was held as in the bulk. The whole stack's atoms and its third cell vector were then relaxed in r²SCAN+rVV10, with PET-MAD proposing the steps. Every other method is a single point on that structure. A barrier is the distance from the Fermi level to the film's band edge, extrapolated to its outermost cations along the straight line of the electrostatic potential at its middle's atoms, whose slope is the field. In a polar (001) fluorite that line is fitted with a tail from each face, which falls to 31% a plane, so its field is the one that the middle would have without the faces' distortions. r²SCAN+rVV10's edges are those of a crystal that repeats the film's middle, on a Γ-centred mesh and without spin–orbit coupling. Each other method's edges are those, moved by its difference from r²SCAN+rVV10 in the bulk. r²SCAN+rVV10, PBEsol, LDA and RPBE, whose gaps are too small, are each self-consistent in the whole stack, as is TASK, whose gap is wider. The values with HSE06's edges keep r²SCAN+rVV10's potential and Fermi level in the stack. The polarisation is the Berry phase of the crystal that repeats the middle, and the displacement field adds the electrons' response to the film's field, by PBEsol's optical permittivity. A layer's offset is null where it lacks a fifth or more of the bulk's anions. A contact is a pair within 1.2 times the sum of its covalent radii, and isn't a bond where anions lie between two metals.", "known_errors": "These ideal interfaces miss our marks against measured ones, which are rough, oxidised and full of defects. Our 52 barriers with HSE06's edges are a mean of 0.6 eV (28%) off, counting three that we couldn't calculate as wholly wrong, and their changes between electrodes 0.47 eV (94%), with 71% of signs right. In GaN the Fermi level always came out too near the valence band, by up to 1.2 eV. In our own tests, HSE06 in the whole stack differed from its edges alone by a mean of 0.15 eV, and by up to 0.7 (25%). An electrode twice as thick moved two stacks' barriers by up to 0.07 eV (3%), and Quantum ESPRESSO matched VASP's PBEsol barriers to a mean of 0.01 eV (under 1%). The barriers' changes on switching also miss our mark. Eight are a mean of 0.7 eV (130%) from measured ones, which is worse than guessing no change. SrRuO₃'s screening length on BaTiO₃ is 2.1 and 3.4 times two measured ones. An electrode twice as thick moved two stacks' changes by 0.05 eV (14 and 10%). Faces of nearly the same energy can have very different barriers, and the search can miss a lower one. Between HfO₂, Hf₀.₅Zr₀.₅O₂ and ZrO₂ on one electrode, beyond the usual shift between those films, 30% of the barriers differed by over 0.25 eV (14% of their mean), and the worst by 2.5 eV, which can reverse the change on switching. So such a difference may come from the face that was found, and not from the film or electrode.", "numerical_checks": "The relaxation took 6 DFT points, and left a largest force of 0.016 eV/Å. With the faces' tails fitted, r²SCAN+rVV10's voltage across the film, as the top's barrier less the bottom's, is 0.23 V, where a plain line gives 0.07. A single point with spin ended with no moment over 0.05 µB. A finer k-mesh moves PBEsol's barriers by up to 0.007 eV (0.2% of its gap), and the voltage across the film from 0.223 to 0.215 V (by 3%).", "doubts": ["The electrode is strained by up to 6.5%."], "the_film's_bulk": {"lattice": "stress-free", "atoms_in_its_cell": 12, "that_cell's_r²SCAN+rVV10_edges_A": [5.269, 5.059, 5.081], "angles_deg": [90.0, 90.0, 90.0], "gaps_eV": {"r²SCAN+rVV10": 4.39, "PBEsol": 3.83, "LDA": 3.79, "RPBE": 3.93, "TASK": 5.1, "HSE06": 5.53}, "the_polar_phase's_r²SCAN+rVV10_polarisation_across_the_film_uC_per_cm2": 54.3, "its_PBEsol_optical_permittivity": 5.43}, "the_electrodes": {"crystal": "fcc Al", "face": "Al(111)", "r²SCAN+rVV10_bulk_a_b_c_A": [3.984, 3.984, 3.984], "principal_strains_to_fit_the_film_percent": [3.7, -6.5], "atomic_planes": 5, "atoms_in_its_first_plane": {"Al": 4}}, "on_switching": {"about": "The downward state is the upward one inverted. Each polarity has its own lowest interfaces, so these include any change in their bonding or registry, which a real electrode may not follow. The effective screening length is ε₀ times the barrier's change over the displacement field's, and is negative where that bonding outweighs the imperfect screening.", "either_electrode": {"electron_barrier_with_the_polarisation_pointing_away_less_towards_it_eV": {"r²SCAN+rVV10": -0.23, "PBEsol": -0.22, "LDA": -0.25, "RPBE": -0.23, "TASK": -0.3, "the_methods_agree_in_sign": "yes", "PBEsol_on_a_finer_k-mesh": -0.21}, "r²SCAN+rVV10_effective_screening_length_A": -0.017}}, "polarised_upwards": {"outcome": "It stays polar, with 105% of the bulk's polarisation across its middle.", "between_the_outermost_cation_planes_A": 17.7, "barriers_at_the_bottom_and_top_eV": {"HSE06's edges on r²SCAN+rVV10's line-up": {"for_electrons": [1.73, 1.96], "for_holes": [3.78, 3.55]}, "r²SCAN+rVV10": {"for_electrons": [1.32, 1.55], "for_holes": [3.05, 2.83]}, "PBEsol": {"for_electrons": [1.1, 1.32], "for_holes": [2.71, 2.49]}, "LDA": {"for_electrons": [1.03, 1.28], "for_holes": [2.74, 2.49]}, "RPBE": {"for_electrons": [1.16, 1.39], "for_holes": [2.76, 2.53]}, "TASK": {"for_electrons": [1.57, 1.87], "for_holes": [3.51, 3.22]}, "PBEsol_on_a_finer_k-mesh": {"for_electrons": [1.1, 1.32], "for_holes": [2.71, 2.49]}}, "upward_field_in_the_film_MV_per_cm": {"r²SCAN+rVV10": 1.3, "PBEsol": 1.3, "LDA": 1.4, "RPBE": 1.3, "TASK": 1.7}, "r²SCAN+rVV10_in_the_middle": {"upward_polarisation_of_its_structure_at_no_field_uC_per_cm2": 57.3, "upward_displacement_field_uC_per_cm2": 57.9, "strain_across_the_film_percent": -0.1}, "r²SCAN+rVV10_cation_planes_from_the_bottom": {"height_A": [0.0, 2.52, 5.07, 7.61, 10.15, 12.68, 15.2, 17.7], "cations'_offset_above_their_layer's_anions_A": [null, 0.3, 0.31, 0.31, 0.31, 0.31, 0.31, null], "that_offset_in_the_bulk_A": [0.29, 0.29, 0.29, 0.29, 0.29, 0.29, 0.29, 0.29], "states_at_the_Fermi_level_per_eV_and_cation": [0.067, 0.0032, 0.00024, 2.6e-05, 5.4e-05, 0.00074, 0.011, 0.24], "cations'_mean_Bader_charge_e": [2.61, 2.68, 2.68, 2.68, 2.68, 2.68, 2.68, 2.3]}, "r²SCAN+rVV10_interfaces": {"bottom": {"outermost_cations_to_the_electrode's_first_plane_A": 3.12, "that_plane's_buckling_A": 0.23, "outermost_non-metals'_heights_beyond_those_cations_A": {"O": [1.24, 1.24]}, "contacts_from_the_film_to_the_electrode": [{"pair": "O–Al", "per_nm2": 7.5, "shortest_and_mean_A": [1.78, 1.78]}, {"pair": "Zr–Al", "per_nm2": 22.5, "shortest_and_mean_A": [3.42, 3.49]}], "Bader_charge_of_the_electrode's_nearer_half_e_per_nm2": 3.85, "outermost_non-metals'_mean_Bader_charges_e": {"O": -1.47}, "search": "PET-MAD relaxed 192 structures, and DFT tried 4. In J/m² over the chosen one they had 0.00, 0.23, 0.11, 0.13 in r²SCAN+rVV10, roughly, and 0.00, 0.17, 0.18, 0.21 on PET-MAD."}, "top": {"outermost_cations_to_the_electrode's_first_plane_A": 2.43, "that_plane's_buckling_A": 0.25, "outermost_non-metals'_heights_beyond_those_cations_A": {"O": [0.45, 0.46]}, "contacts_from_the_film_to_the_electrode": [{"pair": "O–Al", "per_nm2": 7.5, "shortest_and_mean_A": [1.87, 1.87]}, {"pair": "Zr–Al", "per_nm2": 30.0, "shortest_and_mean_A": [2.93, 3.09]}], "Bader_charge_of_the_electrode's_nearer_half_e_per_nm2": 1.52, "outermost_non-metals'_mean_Bader_charges_e": {"O": -1.48}, "search": "PET-MAD relaxed 192 structures, and DFT tried 4. In J/m² over the chosen one they had 0.00, 0.11, 0.48, 0.39 in r²SCAN+rVV10, roughly, and 0.00, 0.11, 0.30, 0.31 on PET-MAD."}}, "r²SCAN+rVV10_structure": {"formula": "O32Zr16Al20", "cell_A": [[0.0, 5.059, 0.0], [-5.269, 0.0, 0.0], [1.232, -0.828, 32.61]], "atoms_x_y_z_A": "Al -1.52 2.06 -5.50; Al -4.16 2.05 -5.49; Al -0.22 4.55 -5.43; Al -2.86 4.56 -5.41; Al -0.21 1.21 -3.25; Al -2.84 1.23 -3.21; Al -4.16 3.71 -3.02; Al -1.53 3.72 -3.02; O -4.14 3.81 -1.24; O -1.50 3.76 -1.24; Zr -2.77 2.68 0.00; Zr -0.13 4.87 0.00; O -4.53 1.57 0.63; O -1.89 0.93 0.63; O -3.85 3.98 1.27; O -1.22 3.58 1.27; Zr -2.44 4.98 2.52; Zr -5.07 2.57 2.52; O -0.67 0.88 3.20; O -3.30 1.62 3.21; O -4.02 3.97 3.78; O -1.38 3.58 3.78; Zr -2.77 2.61 5.07; Zr -0.14 4.94 5.07; O -4.56 1.61 5.74; O -1.92 0.88 5.74; O -3.84 3.98 6.33; O -1.21 3.57 6.33; Zr -2.44 4.95 7.61; Zr -5.08 2.60 7.61; O -0.66 0.87 8.27; O -3.29 1.62 8.28; O -4.01 3.98 8.87; O -1.38 3.58 8.87; Zr -2.77 2.60 10.15; Zr -0.14 4.95 10.15; O -4.56 1.63 10.80; O -1.93 0.87 10.80; O -3.84 3.98 11.41; O -1.21 3.57 11.41; Zr -2.43 4.95 12.68; Zr -5.07 2.60 12.68; O -3.26 1.65 13.29; O -0.62 0.84 13.29; O -3.99 3.99 13.96; O -1.35 3.56 13.96; Zr -2.79 2.59 15.20; Zr -0.15 4.97 15.20; O -1.97 0.82 15.74; O -4.60 1.68 15.75; O -1.26 3.54 16.53; O -3.90 4.01 16.54; Zr -2.41 4.93 17.70; Zr -5.05 2.64 17.70; O -0.62 0.83 18.15; O -3.26 1.66 18.16; Al -0.58 1.03 20.01; Al -3.22 1.53 20.02; Al -1.51 3.58 20.24; Al -4.15 4.01 20.26; Al -2.94 3.00 22.50; Al -1.66 0.47 22.50; Al -4.29 0.50 22.53; Al -0.30 3.00 22.54; Al -1.62 2.11 24.82; Al -4.25 2.11 24.83; Al -0.32 4.63 24.83; Al -2.95 4.63 24.85"}}, "run_times": ["r²SCAN+rVV10 relaxation of the film's bulk crystal in VASP (12 atoms): 608 s on 32 vCPUs (AMD EPYC).", "r²SCAN+rVV10, PBEsol, LDA, RPBE, TASK band edges of the film's bulk crystal in VASP (12 atoms): 92 s on 32 vCPUs (AMD EPYC).", "HSE06 band edges of the film's bulk crystal in VASP (12 atoms): 2,387 s on 32 vCPUs (AMD EPYC).", "r²SCAN+rVV10 Berry phases and PBEsol optical permittivity of the film's bulk crystal in VASP (12 atoms): 736 s on 32 vCPUs (AMD EPYC).", "r²SCAN+rVV10 relaxation of an electrode's bulk crystal in VASP (4 atoms): 194 s on 16 vCPUs (AMD EPYC).", "search for an interface's structure with the learned potential PET-MAD, 2 runs (44 atoms): 184 to 198 s each on 32 vCPUs (Intel Xeon).", "first relaxation of a capacitor with the learned potential PET-MAD, 8 runs (56 to 68 atoms): 12 to 16 s each on 8 vCPUs (AMD EPYC, Intel Xeon).", "r²SCAN+rVV10 relaxation of a capacitor in VASP, with steps from PET-MAD, 8 runs (56 to 68 atoms): 532 to 1,081 s each on 32 vCPUs (AMD EPYC).", "r²SCAN+rVV10 single point of a capacitor in VASP, with Bader charges by critic2 (68 atoms): 378 s on 32 vCPUs (AMD EPYC).", "PBEsol, LDA, RPBE single points of a capacitor in VASP (68 atoms): 367 s on 32 vCPUs (AMD EPYC).", "PBEsol single point of a capacitor in VASP (68 atoms): 282 s on 32 vCPUs (AMD EPYC).", "r²SCAN+rVV10 single point of a capacitor with spin in VASP (68 atoms): 716 s on 32 vCPUs (Intel Xeon).", "TASK single point of a capacitor in VASP (68 atoms): 434 s on 32 vCPUs (AMD EPYC).", "r²SCAN+rVV10 band edges and Berry phase of a crystal that repeats the film's middle in VASP (12 atoms): 100 s on 32 vCPUs (Intel Xeon)."]}